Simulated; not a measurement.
{"material": "amorphous Hf₈₂Al₁₈ oxide", "nominal_atomic_percent": {"Al": 6.19, "Hf": 28.18, "O": 65.64}, "how_its_cells_were_made": "The learned potential PET-MAD-S 1.6 cooled 6 melts of about 99 atoms (starting temperature 4100 to 4500 K) at 91 to 99 K/ps, with its pressure corrected to DFT's, to 45% of their starting temperature, and then to 300 K in a few ps. VASP, in r²SCAN+rVV10 without spin, then relaxed each glass's atoms and volume at 0 K. Springs kept the hot anions from pairing. So fast a quench leaves more disorder than a real glass has, and the composition may really crystallise or unmix.", "cell": "Number 5 of 6. One cell's values scatter about the glass's.", "atoms_in_the_cell": {"Al": 6, "Hf": 28, "O": 65}, "structure": {"method": "A learned potential's quench, last relaxed in r²SCAN+rVV10 by our DFT code.", "cubic_cell_side_angstrom": 10.735, "positions_angstrom": {"Al": [[5.01, 1.33, 6.98], [5.22, 8.71, 10.35], [8.32, 6.83, 3.53], [7.27, 8.86, 5.85], [5.39, 2.19, 4.37], [10.63, 5.64, 5.02]], "Hf": [[4.79, 7.12, 7.4], [3.91, 8.38, 4.75], [8.4, 3.39, 4.02], [2.63, 0.88, 4.3], [6.42, 9.06, 2.69], [10.38, 1.39, 9.21], [9.42, 10.52, 4.34], [3.66, 0.91, 9.41], [1.41, 6.58, 7.23], [7.93, 2.25, 7.09], [3.11, 4.58, 4.86], [3.95, 6.81, 2.04], [4.16, 0.07, 1.59], [0.45, 2.54, 5.67], [0.73, 7.55, 2.52], [1.12, 9.16, 10.31], [10.35, 4.22, 1.01], [7.34, 10.46, 9.25], [0.38, 0.73, 2.04], [7.67, 1.58, 1.5], [9.6, 8.93, 7.79], [2.95, 3.23, 1.68], [9.61, 4.89, 8.63], [2.02, 9.82, 6.98], [2.89, 6.28, 10.0], [8.75, 7.61, 10.66], [6.37, 5.47, 5.32], [2.39, 3.6, 8.49]], "O": [[1.77, 1.79, 9.13], [6.32, 0.1, 1.67], [4.36, 6.25, 5.43], [9.3, 7.08, 8.7], [6.39, 1.7, 5.83], [9.03, 0.57, 2.43], [5.31, 10.45, 10.02], [0.51, 8.31, 6.74], [3.42, 4.91, 2.76], [4.09, 1.45, 5.47], [7.46, 9.12, 7.66], [1.62, 5.98, 5.18], [1.02, 5.25, 8.84], [4.1, 2.53, 8.16], [2.14, 2.94, 4.13], [10.03, 6.85, 3.89], [9.2, 9.4, 9.76], [3.97, 1.86, 0.48], [2.83, 10.17, 10.61], [0.6, 10.17, 8.49], [10.55, 8.1, 0.77], [9.09, 1.73, 5.26], [8.96, 0.56, 7.96], [6.4, 1.17, 8.17], [4.16, 1.83, 2.95], [2.68, 4.23, 10.59], [0.61, 5.61, 1.97], [6.35, 6.0, 7.2], [5.37, 7.41, 3.37], [4.54, 6.05, 0.37], [7.66, 3.96, 5.78], [10.69, 9.47, 3.11], [4.59, 9.96, 3.52], [2.58, 7.64, 3.34], [8.04, 3.75, 8.39], [2.27, 0.16, 2.34], [4.34, 7.78, 9.23], [9.12, 9.34, 5.86], [7.52, 7.26, 5.04], [5.04, 3.9, 4.82], [1.03, 2.65, 1.59], [1.68, 7.77, 9.0], [10.3, 4.03, 4.45], [1.99, 3.78, 6.53], [10.29, 5.65, 6.74], [3.02, 7.99, 6.67], [3.34, 5.65, 8.03], [2.28, 7.5, 0.83], [10.35, 3.29, 9.97], [8.93, 3.21, 1.94], [7.65, 5.22, 3.53], [9.21, 5.55, 10.69], [8.29, 1.21, 10.39], [3.8, 10.66, 7.65], [0.41, 1.1, 4.06], [6.8, 2.36, 3.23], [7.96, 7.79, 2.09], [7.39, 9.85, 4.24], [0.22, 0.26, 0.14], [1.51, 0.95, 6.27], [10.29, 2.77, 7.48], [4.73, 8.74, 1.29], [5.48, 8.63, 6.06], [2.42, 9.74, 5.01], [6.94, 8.49, 10.36]]}}, "density": {"method": "The volume that VASP's r²SCAN+rVV10 gave after the learned potential's quench.", "known_error": "It was 4% from the measured density (root mean square) in 45 oxide glasses and dense films.", "g_per_cm3": 8.32}, "thermal_conductivity": {"method": "Calculated by the harmonic theory of Allen and Feldman, in r²SCAN+rVV10 without spin, by our plane-wave PAW DFT code. That relaxed the cell's atoms again at its volume, to 0.003 eV/Å, and found its force constants by perturbation theory, at 500 eV and Γ. They were interpolated to 4×4×4 wavevectors, with the long-ranged forces of the Born charges. A mode's diffusivity sums its couplings to the others by the heat flux, and we gave that sum's delta function a Gaussian's standard deviation of 1.2 meV, which is four spacings of the lower half of the modes. The modes have Bose–Einstein statistics, and the structure is frozen at every temperature. Anharmonicity, the long free paths of sound waves, any electrons' heat and a film's interfaces are left out.", "known_error": "It usually reads low, and it failed its check on films. For about 55 bulk oxide glasses at room temperature, it gave a median 0.8 of the measured value, and 0.65 to 1.1 for eight in ten. About a quarter of those were measured as diffusivities, which we multiplied by our own heat capacities. For 19 oxide and nitride films the median was 0.8 too, but that range was 0.5 to 1.6, and it predicted the changes between one laboratory's films no better than assuming none. In–Zn and In–Ga–Zn oxides read 0.45 to 0.75, and no oxide of Hf or Zr could be checked. Other temperatures are nearly unchecked, and the cold values can be much lower still, as Si₃N₄'s was at 100 K.", "at_300_k_w_per_m_k": 0.811, "along_x_y_and_z_at_300_k_w_per_m_k": [0.774, 0.804, 0.854], "by_temperature_w_per_m_k": {"100 K": 0.371, "150 K": 0.526, "200 K": 0.65, "250 K": 0.743, "300 K": 0.811, "400 K": 0.898, "500 K": 0.947, "600 K": 0.977}}, "dielectric_response": {"method": "Perturbation theory in r²SCAN+rVV10 by our DFT code, on a shifted 2×2×2 mesh, with the ions' part from the harmonic modes at Γ. One soft mode can dominate that part in a cell.", "known_error": "These weren't themselves checked against measurements. In 356 oxide cells both constants were a median 2% above those of a method in VASP, whose static constant erred by about 25% against measured oxides. That one was 1.6 to 1.8 times too high for five of nine films with much La or Zr, and only 0.4 to 0.6 of the four highest measured constants, those of Nb₂O₅, SrTa₂O₆, LaLuO₃ and a bismuth borate.", "electronic_dielectric_constant": 4.02, "static_dielectric_constant": 17.7, "mean_born_charges_e": {"Al": 3.02, "Hf": 4.91, "O": -2.39}}, "run_times": ["r²SCAN+rVV10 relaxation, perturbation theory with a field and Allen–Feldman sums in our DFT code (99 atoms): 704 s on 16 vCPUs (AMD EPYC)."]}